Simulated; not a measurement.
{"material": "PdCoO₂ on AlN(10-10)", "family": "contacts to nitride semiconductors", "design": {"semiconductor": "AlN", "face": "(10-10)", "contact": "PdCoO2"}, "name": "PdCoO₂ on AlN(10-10)", "semiconductor": "AlN", "semiconductor_face": "(10-10)", "contact": "PdCoO2", "contact_structure": "delafossite", "contact_space_group": "R-3m", "spin": "none, so any magnetic order is left out", "terminating_element": null, "segregated_element": null, "method": "Periodic cells of alternating semiconductor and contact, each with two interfaces and its own orientation of the contact, which takes the strain. The learned potential PET-MAD chose each cell's endings and arrangement. Our DFT code then relaxed all but the semiconductor's middle in r²SCAN (PAW, 480 eV). A barrier joins r²SCAN's Fermi level to the bulk's HSE06 band edges through the electrostatic potential in that middle, with spin–orbit coupling in the valence edge. It and the interface energy are means of the cell's two interfaces. The interface energy is against the bulk semiconductor and the strained contact, whose strain energy is the learned potential's, at the chemical potentials given, which are in the middle of any range that is left free, and against the pure element for any added atoms. That with no reservoir has each cell at the potentials that favour it least, of those that the two crystals allow. A relaxation has settled once its forces are under 0.12 eV/Å and the next step promises under 0.03 eV, or once they are under 0.35 eV/Å and two steps have gained under 0.03 eV.", "check_against_measurements": {"summary": "This method failed its comparison with measurements on such contacts. Against published electron barriers of 13 contacts on GaN and AlN, it was 1.16 eV off (root mean square), though studies of n-type and p-type layers differ by more than that among themselves. Within one study, the difference between two contacts was 1.00 eV off, which is worse than the 0.42 eV of predicting none. AlGaN₂, BN, most compounds and interface energies are unchecked. That comparison came before the search was made to favour stoichiometric faces, and a rerun of most of its cases was still worse than predicting none. The calculated gaps of GaN and AlN are 3.15 and 5.61 eV, against a measured 3.43 (Liu et al., MRS Proceedings) and 6.02 (Physical Review B 82, 075208, 2010). So these values are this method's, and aren't known to be a real contact's.", "properties": {}}, "notes": ["every interface is clean and at 0 K; the search lets the outer 3 to 4 Å of each crystal mix, which for a reactive metal can take up most or all of the contact, as that may be only 11 Å thick", "the search is short and can miss the lowest arrangement, and the barriers have no image lowering or band bending", "the k-mesh is shifted to leave out the zone's centre, so states at a band's very edge aren't sampled; a negative barrier means that the Fermi level lies in the band, and its size is rough", "VASP supplied the band edges' small steps from the k-mesh to the true extrema, and the spin–orbit shift", "in choosing the cells, any more or less N than a stoichiometric face has was priced at whichever end of the semiconductor's range of chemical potentials favours it least"], "caution": "Some of these results are doubtful; see the notes after them.", "electron_barrier_eV": 3.77, "hole_barrier_eV": 1.84, "hse06_band_gap_eV": 5.61, "interface_energy_J_per_m2": -1.73, "interface_energy_with_no_reservoir_J_per_m2": 1.36, "values_are": "means over the cells", "cells_without_a_result": 0, "barrier_standard_error_eV": 0.3, "barrier_standard_error_is": "from the difference between a cell's two interfaces", "chemical_potentials_against_the_elements_eV": {"Al": -1.63, "N": -1.63, "Pd": -1.44, "Co": -1.44, "O": -0.72}, "cells": [{"contact_face": "(0001)", "contact_strains_percent": [6.5, -6.7], "area_angstrom2": 61.8, "formula": "Al72Co26N68O56Pd18", "electron_barrier_eV": 3.77, "hole_barrier_eV": 1.84, "interface_energy_J_per_m2": -1.73, "rough_electron_barriers_at_the_semiconductors_upper_and_lower_faces_from_the_field_in_its_middle_eV": [4.08, 3.47], "k_mesh": [4, 4, 1], "largest_force_eV_per_angstrom": 0.083, "relaxation_settled": true, "thickest_mixed_layer_angstrom": 0.8, "contact_atoms": 100, "contact_atoms_over_3.6_angstrom_from_the_semiconductors": 64, "structure_from_the_learned_potential": {"lattice_angstrom": [[6.212, 4.974, 0.0], [-6.212, 4.974, 0.0], [0.314, -2.539, 39.776]], "species": ["O", "O", "O", "O", "O", "O", "O", "O", "O", "Co", "Co", "Co", "Co", "Co", "Co", "Co", "Co", "Co", "O", "O", "O", "O", "O", "O", "O", "O", "O", "Al", "Al", "Al", "Al", "N", "N", "O", "N", "N", "N", "N", "Al", "Al", "Al", "Al", "Al", "Al", "Al", "Al", "N", "N", "N", "N", "N", "N", "N", "N", "Al", "Al", "Al", "Al", "Al", "N", "Al", "N", "Al", "N", "Al", "N", "Al", "N", "Al", "N", "Al", "N", "Al", "N", "Al", "N", "Al", "N", "Al", "N", "Al", "N", "Al", "N", "Al", "N", "Al", "N", "Al", "N", "Al", "N", "Al", "N", "Al", "N", "Al", "N", "Al", "N", "Al", "N", "Al", "N", "Al", "N", "Al", "N", "Al", "N", "Al", "N", "Al", "N", "Al", "N", "Al", "N", "Al", "N", "Al", "N", "Al", "N", "Al", "N", "Al", "N", "Al", "N", "Al", "N", "Al", "N", "Al", "N", "Al", "N", "Al", "Al", "Al", "N", "N", "N", "N", "Al", "N", "N", "Al", "Al", "N", "N", "Al", "Al", "Al", "Al", "N", "N", "Al", "N", "N", "Al", "O", "N", "O", "Al", "Al", "Al", "N", "Al", "O", "O", "O", "O", "O", "O", "O", "O", "Co", "Co", "Co", "Co", "Co", "Co", "Co", "Co", "O", "O", "O", "O", "O", "O", "O", "O", "O", "Pd", "Pd", "Pd", "Pd", "Pd", "Pd", "Pd", "Pd", "Pd", "O", "O", "O", "O", "O", "O", "O", "O", "O", "Co", "Co", "Co", "Co", "Co", "Co", "Co", "Co", "Co", "O", "O", "O", "O", "O", "O", "O", "O", "O", "Pd", "Pd", "Pd", "Pd", "Pd", "Pd", "Pd", "Pd", "Pd"], "cartesian_positions_angstrom": [[-2.088, 1.874, -15.052], [0.679, 0.727, -15.047], [-2.782, 4.602, -15.018], [-0.007, 3.56, -15.017], [2.043, 5.184, -14.97], [4.849, 4.038, -14.957], [2.735, 2.467, -14.958], [1.362, 7.918, -14.955], [-0.741, 6.332, -14.928], [-0.46, 2.01, -14.13], [3.691, 5.333, -14.094], [-3.932, 5.863, -14.091], [-1.186, 4.753, -14.046], [-3.2, 3.065, -14.026], [0.259, 9.153, -14.006], [1.588, 3.664, -13.995], [0.903, 6.427, -13.964], [-1.847, 7.534, -13.936], [-1.579, 3.214, -13.158], [1.143, 2.038, -13.078], [5.393, 5.465, -13.047], [-4.303, 4.369, -13.041], [3.202, 3.947, -13.011], [2.609, 6.444, -13.006], [0.395, 4.912, -12.986], [-0.212, 7.664, -12.963], [-2.393, 5.925, -12.972], [0.014, 1.143, -11.537], [-3.208, 4.964, -11.48], [3.134, 4.985, -11.409], [0.015, 4.794, -11.224], [-0.011, 2.984, -10.904], [-3.123, 3.276, -10.881], [3.103, 3.228, -10.757], [-4.647, 5.704, -10.449], [4.627, 5.641, -10.43], [-1.494, 5.582, -10.395], [1.554, 5.517, -10.38], [1.781, 7.337, -10.207], [-1.642, 2.572, -10.196], [-1.735, 7.35, -10.172], [1.579, 2.572, -10.144], [-4.664, 4.984, -8.666], [4.671, 5.022, -8.627], [-1.554, 4.961, -8.543], [1.556, 4.983, -8.506], [1.498, 8.039, -8.52], [-1.524, 8.071, -8.512], [-1.559, 3.095, -8.399], [1.569, 3.114, -8.387], [-3.118, 5.574, -7.68], [0.012, 0.591, -7.684], [3.119, 5.583, -7.65], [-0.008, 5.574, -7.633], [-0.008, 7.462, -7.596], [3.094, 7.482, -7.587], [0.0, 2.488, -7.582], [-3.098, 7.471, -7.575], [-0.002, 4.981, -5.826], [0.001, 3.084, -5.804], [-3.112, 4.992, -5.845], [-3.119, 3.095, -5.816], [3.112, 4.994, -5.836], [3.118, 3.092, -5.813], [0.003, 0.019, -5.857], [-0.002, 8.065, -5.827], [-1.553, 2.501, -4.931], [4.659, 5.576, -4.931], [1.553, 7.475, -4.931], [1.553, 5.576, -4.931], [1.553, 2.501, -4.931], [-4.659, 5.576, -4.931], [-1.553, 7.475, -4.931], [-1.553, 5.576, -4.931], [1.553, 4.988, -3.138], [1.553, 3.089, -3.138], [-1.553, 4.988, -3.138], [-1.553, 3.089, -3.138], [4.659, 4.988, -3.138], [-1.553, 8.062, -3.138], [-4.659, 4.988, -3.138], [1.553, 8.062, -3.138], [0.0, 2.501, -2.242], [0.0, 0.602, -2.242], [-3.106, 2.501, -2.242], [3.106, 5.576, -2.242], [3.106, 2.501, -2.242], [-3.106, 5.576, -2.242], [0.0, 7.475, -2.242], [0.0, 5.576, -2.242], [3.106, 4.988, -0.448], [3.106, 3.089, -0.448], [0.0, 4.988, -0.448], [0.0, 3.089, -0.448], [0.0, 0.014, -0.448], [0.0, 8.062, -0.448], [-3.106, 4.988, -0.448], [-3.106, 3.089, -0.448], [1.553, 2.501, 0.448], [-4.659, 5.576, 0.448], [-1.553, 2.501, 0.448], [4.659, 5.576, 0.448], [-1.553, 7.475, 0.448], [-1.553, 5.576, 0.448], [1.553, 7.475, 0.448], [1.553, 5.576, 0.448], [4.659, 4.988, 2.242], [-1.553, 8.062, 2.242], [1.553, 4.988, 2.242], [1.553, 3.089, 2.242], [-4.659, 4.988, 2.242], [1.553, 8.062, 2.242], [-1.553, 4.988, 2.242], [-1.553, 3.089, 2.242], [3.106, 2.501, 3.138], [-3.106, 5.576, 3.138], [0.0, 2.501, 3.138], [0.0, 0.602, 3.138], [0.0, 7.475, 3.138], [0.0, 5.576, 3.138], [-3.106, 2.501, 3.138], [3.106, 5.576, 3.138], [0.0, 0.014, 4.931], [0.0, 8.062, 4.931], [3.106, 4.988, 4.931], [3.106, 3.089, 4.931], [-3.106, 4.988, 4.931], [-3.106, 3.089, 4.931], [0.0, 4.988, 4.931], [0.0, 3.089, 4.931], [-1.552, 7.478, 5.835], [-1.56, 5.582, 5.8], [1.557, 2.509, 5.838], [-4.667, 5.578, 5.827], [1.55, 7.471, 5.836], [1.565, 5.574, 5.83], [-1.555, 2.498, 5.826], [4.664, 5.572, 5.828], [-1.572, 4.997, 7.586], [-4.672, 4.987, 7.618], [4.676, 4.982, 7.626], [-1.565, 3.092, 7.612], [-1.545, 8.066, 7.633], [1.545, 8.059, 7.634], [1.564, 3.102, 7.636], [1.58, 5.007, 7.646], [-0.02, 5.589, 8.417], [-3.129, 5.602, 8.464], [-0.006, 2.511, 8.5], [3.102, 7.464, 8.525], [-0.009, 0.604, 8.553], [3.176, 5.564, 8.558], [-3.092, 7.494, 8.544], [-0.009, 7.47, 8.556], [0.005, 5.011, 10.208], [-3.126, 5.05, 10.248], [-0.017, 3.134, 10.267], [-3.143, 3.188, 10.289], [0.019, 9.945, 10.348], [3.129, 3.061, 10.383], [-0.017, 8.084, 10.388], [3.11, 4.934, 10.418], [-1.551, 5.66, 10.795], [1.539, 5.615, 10.834], [-4.661, 5.678, 10.972], [1.58, 7.361, 11.146], [-1.575, 2.727, 11.17], [1.505, 2.536, 11.205], [4.716, 5.764, 11.312], [-1.597, 7.386, 11.422], [-1.815, 3.482, 12.757], [4.816, 5.832, 12.828], [-2.68, 6.69, 12.846], [0.821, 2.578, 12.883], [2.021, 7.196, 12.932], [-0.698, 8.122, 12.971], [2.775, 4.273, 12.991], [0.006, 5.378, 13.007], [-0.403, 3.846, 13.898], [-2.541, 2.238, 13.898], [1.629, 5.531, 13.919], [4.376, 4.382, 13.932], [2.379, 2.733, 13.948], [-1.155, 6.545, 13.981], [0.269, 1.101, 13.962], [0.992, 8.32, 14.035], [-0.905, 2.302, 14.833], [3.26, 5.67, 14.874], [-0.174, 9.536, 14.888], [1.201, 4.0, 14.89], [-4.415, 6.233, 14.86], [0.494, 6.771, 14.897], [-3.588, 3.439, 14.876], [-2.255, 7.849, 14.937], [-1.473, 4.997, 14.89], [-3.598, 3.432, 16.832], [-1.503, 5.068, 16.84], [-4.357, 6.229, 16.83], [-0.875, 2.327, 16.848], [0.511, 6.78, 16.881], [-2.263, 7.864, 16.901], [1.195, 4.013, 16.876], [-0.182, 9.528, 16.878], [3.265, 5.659, 16.865], [-3.623, 3.462, 18.85], [-1.563, 5.123, 18.865], [-4.315, 6.226, 18.855], [-0.866, 2.359, 18.852], [0.508, 6.772, 18.873], [-2.258, 7.877, 18.886], [1.194, 4.017, 18.878], [-0.177, 9.533, 18.864], [3.268, 5.665, 18.863], [2.137, 6.902, 19.823], [-2.006, 3.588, 19.827], [-4.76, 4.691, 19.818], [4.898, 5.797, 19.815], [0.057, 5.243, 19.844], [-2.7, 6.345, 19.839], [0.755, 2.479, 19.83], [-0.627, 8.003, 19.831], [2.82, 4.138, 19.836], [1.69, 5.373, 20.804], [-2.448, 2.051, 20.78], [1.006, 8.132, 20.773], [4.454, 4.266, 20.776], [-0.386, 3.708, 20.812], [-3.143, 4.811, 20.799], [0.311, 0.944, 20.78], [-1.074, 6.476, 20.808], [2.375, 2.607, 20.804], [-3.157, 4.859, 22.806], [-1.058, 6.471, 22.809], [2.368, 2.628, 22.8], [-0.41, 3.754, 22.822], [1.01, 8.13, 22.758], [4.447, 4.284, 22.754], [1.683, 5.373, 22.809], [0.309, 0.98, 22.77], [-2.451, 2.056, 22.772]]}, "structure_relaxed_in_r2scan": {"lattice_angstrom": [[6.212, 4.974, 0.0], [-6.212, 4.974, 0.0], [0.315, -2.529, 39.806]], "species": ["O", "O", "O", "O", "O", "O", "O", "O", "O", "Co", "Co", "Co", "Co", "Co", "Co", "Co", "Co", "Co", "O", "O", "O", "O", "O", "O", "O", "O", "O", "Al", "Al", "Al", "Al", "N", "N", "O", "N", "N", "N", "N", "Al", "Al", "Al", "Al", "Al", "Al", "Al", "Al", "N", "N", "N", "N", "N", "N", "N", "N", "Al", "Al", "Al", "Al", "Al", "N", "Al", "N", "Al", "N", "Al", "N", "Al", "N", "Al", "N", "Al", "N", "Al", "N", "Al", "N", "Al", "N", "Al", "N", "Al", "N", "Al", "N", "Al", "N", "Al", "N", "Al", "N", "Al", "N", "Al", "N", "Al", "N", "Al", "N", "Al", "N", "Al", "N", "Al", "N", "Al", "N", "Al", "N", "Al", "N", "Al", "N", "Al", "N", "Al", "N", "Al", "N", "Al", "N", "Al", "N", "Al", "N", "Al", "N", "Al", "N", "Al", "N", "Al", "N", "Al", "N", "Al", "N", "Al", "N", "Al", "Al", "Al", "N", "N", "N", "N", "Al", "N", "N", "Al", "Al", "N", "N", "Al", "Al", "Al", "Al", "N", "N", "Al", "N", "N", "Al", "O", "N", "O", "Al", "Al", "Al", "N", "Al", "O", "O", "O", "O", "O", "O", "O", "O", "Co", "Co", "Co", "Co", "Co", "Co", "Co", "Co", "O", "O", "O", "O", "O", "O", "O", "O", "O", "Pd", "Pd", "Pd", "Pd", "Pd", "Pd", "Pd", "Pd", "Pd", "O", "O", "O", "O", "O", "O", "O", "O", "O", "Co", "Co", "Co", "Co", "Co", "Co", "Co", "Co", "Co", "O", "O", "O", "O", "O", "O", "O", "O", "O", "Pd", "Pd", "Pd", "Pd", "Pd", "Pd", "Pd", "Pd", "Pd"], "cartesian_positions_angstrom": [[-2.094, 1.888, -15.068], [0.679, 0.736, -15.062], [-2.777, 4.616, -15.039], [-0.004, 3.568, -15.033], [2.027, 5.197, -14.983], [4.84, 4.052, -14.968], [2.737, 2.489, -14.972], [1.35, 7.936, -14.973], [-0.754, 6.353, -14.944], [-0.462, 2.022, -14.139], [3.671, 5.358, -14.101], [-3.929, 5.877, -14.105], [-1.185, 4.766, -14.061], [-3.202, 3.084, -14.047], [0.251, 9.172, -14.018], [1.583, 3.68, -14.002], [0.893, 6.449, -13.978], [-1.85, 7.552, -13.943], [-1.584, 3.23, -13.171], [1.142, 2.048, -13.094], [5.386, 5.486, -13.055], [-4.301, 4.389, -13.057], [3.188, 3.979, -13.009], [2.592, 6.483, -13.042], [0.392, 4.931, -12.996], [-0.226, 7.69, -12.967], [-2.392, 5.934, -12.98], [0.016, 1.139, -11.536], [-3.21, 4.957, -11.479], [3.146, 4.95, -11.377], [0.017, 4.792, -11.226], [-0.007, 2.981, -10.916], [-3.115, 3.255, -10.904], [3.1, 3.203, -10.753], [-4.65, 5.693, -10.447], [4.642, 5.626, -10.428], [-1.491, 5.574, -10.393], [1.563, 5.51, -10.379], [1.793, 7.328, -10.211], [-1.633, 2.568, -10.2], [-1.734, 7.338, -10.173], [1.572, 2.56, -10.138], [-4.663, 4.984, -8.661], [4.676, 5.017, -8.621], [-1.551, 4.96, -8.541], [1.557, 4.978, -8.504], [1.505, 8.039, -8.525], [-1.524, 8.068, -8.512], [-1.558, 3.091, -8.403], [1.567, 3.109, -8.385], [-3.116, 5.573, -7.676], [0.014, 0.589, -7.677], [3.121, 5.582, -7.651], [-0.004, 5.574, -7.631], [-0.004, 7.463, -7.599], [3.095, 7.481, -7.587], [-0.002, 2.485, -7.58], [-3.096, 7.471, -7.574], [-0.002, 4.981, -5.826], [0.0, 3.085, -5.803], [-3.112, 4.992, -5.846], [-3.118, 3.095, -5.817], [3.112, 4.994, -5.836], [3.118, 3.093, -5.812], [0.003, 0.016, -5.855], [-0.001, 8.063, -5.827], [-1.553, 2.501, -4.931], [4.659, 5.576, -4.931], [1.553, 7.475, -4.931], [1.553, 5.576, -4.931], [1.553, 2.501, -4.931], [-4.659, 5.576, -4.931], [-1.553, 7.475, -4.931], [-1.553, 5.576, -4.931], [1.553, 4.988, -3.138], [1.553, 3.089, -3.138], [-1.553, 4.988, -3.138], [-1.553, 3.089, -3.138], [4.659, 4.988, -3.138], [-1.553, 8.062, -3.138], [-4.659, 4.988, -3.138], [1.553, 8.062, -3.138], [0.0, 2.501, -2.242], [0.0, 0.602, -2.242], [-3.106, 2.501, -2.242], [3.106, 5.576, -2.242], [3.106, 2.501, -2.242], [-3.106, 5.576, -2.242], [0.0, 7.475, -2.242], [0.0, 5.576, -2.242], [3.106, 4.988, -0.448], [3.106, 3.089, -0.448], [0.0, 4.988, -0.448], [0.0, 3.089, -0.448], [0.0, 0.014, -0.448], [0.0, 8.062, -0.448], [-3.106, 4.988, -0.448], [-3.106, 3.089, -0.448], [1.553, 2.501, 0.448], [-4.659, 5.576, 0.448], [-1.553, 2.501, 0.448], [4.659, 5.576, 0.448], [-1.553, 7.475, 0.448], [-1.553, 5.576, 0.448], [1.553, 7.475, 0.448], [1.553, 5.576, 0.448], [4.659, 4.988, 2.242], [-1.553, 8.062, 2.242], [1.553, 4.988, 2.242], [1.553, 3.089, 2.242], [-4.659, 4.988, 2.242], [1.553, 8.062, 2.242], [-1.553, 4.988, 2.242], [-1.553, 3.089, 2.242], [3.106, 2.501, 3.138], [-3.106, 5.576, 3.138], [0.0, 2.501, 3.138], [0.0, 0.602, 3.138], [0.0, 7.475, 3.138], [0.0, 5.576, 3.138], [-3.106, 2.501, 3.138], [3.106, 5.576, 3.138], [0.0, 0.014, 4.931], [0.0, 8.062, 4.931], [3.106, 4.988, 4.931], [3.106, 3.089, 4.931], [-3.106, 4.988, 4.931], [-3.106, 3.089, 4.931], [0.0, 4.988, 4.931], [0.0, 3.089, 4.931], [-1.552, 7.477, 5.834], [-1.559, 5.582, 5.803], [1.557, 2.507, 5.835], [-4.667, 5.578, 5.827], [1.55, 7.471, 5.834], [1.565, 5.574, 5.831], [-1.555, 2.498, 5.824], [4.662, 5.574, 5.83], [-1.57, 4.997, 7.585], [-4.673, 4.986, 7.615], [4.668, 4.984, 7.625], [-1.565, 3.093, 7.612], [-1.551, 8.068, 7.633], [1.543, 8.06, 7.631], [1.562, 3.098, 7.634], [1.577, 5.002, 7.639], [-0.016, 5.589, 8.424], [-3.128, 5.595, 8.468], [-0.007, 2.51, 8.496], [3.1, 7.471, 8.518], [-0.013, 0.603, 8.551], [3.164, 5.568, 8.563], [-3.095, 7.487, 8.541], [-0.012, 7.473, 8.549], [-0.005, 5.003, 10.206], [-3.124, 5.045, 10.251], [-0.018, 3.131, 10.268], [-3.144, 3.181, 10.29], [0.017, 9.937, 10.338], [3.117, 3.053, 10.38], [-0.019, 8.076, 10.386], [3.115, 4.925, 10.411], [-1.552, 5.653, 10.803], [1.538, 5.612, 10.841], [-4.666, 5.664, 10.979], [1.577, 7.371, 11.138], [-1.576, 2.711, 11.167], [1.501, 2.518, 11.203], [4.717, 5.755, 11.296], [-1.607, 7.376, 11.423], [-1.813, 3.474, 12.752], [4.828, 5.826, 12.827], [-2.687, 6.668, 12.854], [0.824, 2.585, 12.887], [2.031, 7.159, 12.933], [-0.702, 8.118, 12.966], [2.789, 4.266, 12.995], [0.022, 5.37, 13.016], [-0.403, 3.843, 13.903], [-2.524, 2.226, 13.894], [1.634, 5.52, 13.932], [4.388, 4.381, 13.939], [2.385, 2.725, 13.956], [-1.145, 6.545, 13.982], [0.27, 1.115, 13.958], [1.017, 8.296, 14.03], [-0.894, 2.294, 14.828], [3.269, 5.667, 14.883], [-0.162, 9.538, 14.884], [1.202, 3.997, 14.905], [-4.42, 6.218, 14.85], [0.498, 6.765, 14.903], [-3.586, 3.444, 14.862], [-2.25, 7.844, 14.938], [-1.518, 4.982, 14.87], [-3.594, 3.419, 16.819], [-1.485, 5.064, 16.824], [-4.346, 6.217, 16.822], [-0.86, 2.312, 16.845], [0.513, 6.785, 16.882], [-2.263, 7.863, 16.901], [1.197, 4.015, 16.882], [-0.181, 9.527, 16.872], [3.264, 5.659, 16.868], [-3.621, 3.46, 18.85], [-1.559, 5.121, 18.865], [-4.312, 6.223, 18.854], [-0.864, 2.358, 18.854], [0.509, 6.771, 18.877], [-2.255, 7.877, 18.889], [1.197, 4.016, 18.884], [-0.176, 9.532, 18.865], [3.269, 5.665, 18.868], [2.139, 6.905, 19.829], [-2.004, 3.593, 19.83], [-4.758, 4.693, 19.822], [4.899, 5.8, 19.822], [0.06, 5.246, 19.85], [-2.696, 6.348, 19.844], [0.757, 2.482, 19.836], [-0.625, 8.008, 19.839], [2.823, 4.142, 19.845], [1.691, 5.381, 20.815], [-2.448, 2.06, 20.788], [1.008, 8.14, 20.785], [4.455, 4.274, 20.787], [-0.385, 3.715, 20.82], [-3.142, 4.818, 20.807], [0.311, 0.951, 20.788], [-1.072, 6.483, 20.819], [2.376, 2.612, 20.814], [-3.159, 4.877, 22.822], [-1.059, 6.484, 22.829], [2.364, 2.641, 22.818], [-0.417, 3.771, 22.839], [1.008, 8.145, 22.776], [4.445, 4.299, 22.77], [1.678, 5.389, 22.825], [0.308, 0.992, 22.785], [-2.452, 2.07, 22.786]]}}], "notes_on_the_results": {"notes": ["a negative interface energy may mean that the two crystals gain by reacting, or may come from where a free chemical potential was put in its range. The barrier is that of the arrangements found, and another search could give a different one", "the search could add or remove atoms at the chemical potentials given, as if from a reservoir, and the interface energy includes what that gained; had the two crystals been their only source, with pure elements left over, the same cells would give 1.36 J/m², or less if those elements reacted in turn"]}, "run_times": ["structure search with the learned potential PET-MAD (240 atoms): 1,020 s on 16 vCPUs (AMD EPYC).", "r²SCAN relaxation in our DFT code (240 atoms): 284 s on 16 vCPUs (AMD EPYC).", "r²SCAN single point in our DFT code (240 atoms): 1,604 s on 16 vCPUs (AMD EPYC)."]}